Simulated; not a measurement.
{"formula": "MnGa2TeO8", "space_group": "Cmmm", "property": "lattice thermal conductivity", "of": {"temperature_K": 300}, "method": {"name": "the phonons' Boltzmann equation with three-phonon, four-phonon and isotope scattering but none by spins, and wave-like tunnelling between branches, on forces from r²SCAN+U", "program": "The DFT code, phono3py 4.13 and FourPhonon 1.3, with our own scripts for the force constants", "known_error": "In our test of r²SCAN near 300 K on 44 crystals that are bonded in three dimensions, it lay typically 13% above single crystals' measured values and 50% above polycrystals', and one in ten was off by a factor of 2. None of those was a metal or a magnet, or held hydrogen."}, "notes": ["The conductivity is a mean over directions, for the perfect lattice as it is at 0 K, whether or not that survives to this temperature.", "The force constants were fitted to the forces in 58 randomly displaced supercells, with Born charges found by perturbation theory with PBEsol+U, on the crystal as relaxed in that, with a U of 3.9 eV on Mn.", "The strongest bonds set the cubic forces' share, which says little of a loosely held atom.", "The carriers' medians are weighted by the heat that each mode carries, and that of the free path needn't be the product of the other two. These medians follow whichever modes still carry the heat, so more scattering can raise them.", "The carriers' speed along a direction is only its part that way, and the figures that name no direction are of the mean.", "Branches are counted from the lowest at each wavevector.", "The phonons' mesh has 686 wavevectors, and a listed mode's share of the heat is that of all its equivalent wavevectors together. The modes nearest Γ also stand for the longer waves that the mesh misses, so their shares, and those of the lowest frequencies, depend on the mesh.", "Tunnelling between branches is in the conductivity, and is left out of the shares of the heat and of the medians.", "The grains' walls are taken to scatter every phonon. The values by axis within one grain include tunnelling.", "The crystal is taken as perfectly ordered, and any mixing of its elements on one kind of site, as in a solid solution, would usually lower the conductivity, and greatly if their masses differ widely.", "An element's sites are numbered in the order in which the structure lists them.", "The heat capacity and the diffusivity too are the vibrations' alone.", "Wavevectors q are in the reciprocal axes of the conventional cell.", "The values leave out spin–orbit coupling.", "The remaining notes are on the crystal's structure and ground state.", "In our tests on oxides, the gap in r²SCAN with a U missed measured ones by 0.5 eV on average, and was about as often too wide as too narrow.", "r²SCAN+U can choose the wrong magnetic order, or give one to a crystal that really has none."], "structure": {"cell": {"a": 6.274, "b": 6.585, "c": 5.929}, "sites": [["Mn", "2a", 0, 0, 0], ["Ga", "4l", 0, 0.5, 0.2403], ["Te", "2d", 0, 0, 0.5], ["O", "4g", 0.2985, 0, 0], ["O", "4h", 0.3054, 0, 0.5], ["O", "8n", 0, 0.1883, 0.2505]], "relaxed_in": "r²SCAN+U (U = 1.7 eV on Mn)", "starting_structure": "a calculated one from the Alexandria database"}, "values": {"conductivity_W_per_m_K": 24, "conductivity_by_axis_W_per_m_K": {"a": 27, "b": 13, "c": 30}, "isotopically_pure_conductivity_W_per_m_K": 24, "conductivity_in_100_nm_grains_W_per_m_K": 13, "conductivity_by_axis_within_one_100_nm_grain_W_per_m_K": {"a": 15, "b": 7.5, "c": 17}, "frequency_below_which_heat_is_carried_in_100_nm_grains_cm-1": {"50%": 146, "90%": 333}, "percent_of_heat_by_the_lowest_three_branches_in_100_nm_grains": 51, "lattice_thermal_diffusivity_mm2_per_s": 8.2, "isochoric_heat_capacity_MJ_per_m3_K": 2.89, "heat_carriers": {"median_free_path_nm": 63, "median_speed_km_per_s": 4.1, "median_lifetime_ps": 12, "percent_of_heat_capacity_that_carries_half_the_heat": 1.2}, "heat_carriers_along_the_best_direction": {"median_speed_km_per_s": 3.7, "median_lifetime_ps": 11, "percent_of_heat_capacity_that_carries_half_the_heat": 0.65}, "heat_carriers_along_the_worst_direction": {"median_speed_km_per_s": 2.8, "median_lifetime_ps": 9.7, "percent_of_heat_capacity_that_carries_half_the_heat": 0.61}, "frequency_below_which_heat_is_carried_cm-1": {"50%": 100, "90%": 247}, "percent_of_heat_by_frequency_cm-1": {"0 to 50": 15, "50 to 100": 33, "100 to 150": 22, "150 to 200": 13, "200 to 250": 7, "250 to 300": 3, "300 to 350": 2, "350 to 400": 2, "over 400": 3}, "percent_of_heat_by_branch": {"1": 24, "2": 22, "3": 23, "4": 6, "5": 2, "6": 3, "7 to 36": 20}, "modes_that_carry_the_most_heat": [{"branch": 3, "at": "q = (0, 0, 1/7)", "equivalent_wavevectors": 2, "frequency_cm-1": 71, "speed_km_per_s": 8.7, "lifetime_ps": 84, "percent_of_heat": 5.3}, {"branch": 3, "at": "q = (1/7, 1/7, 0)", "equivalent_wavevectors": 4, "frequency_cm-1": 75, "speed_km_per_s": 8.6, "lifetime_ps": 36, "percent_of_heat": 3.4}, {"branch": 2, "at": "q = (1/7, 0, 1/7)", "equivalent_wavevectors": 4, "frequency_cm-1": 62, "speed_km_per_s": 5.3, "lifetime_ps": 70, "percent_of_heat": 2.7}, {"branch": 3, "at": "q = (1/7, 0, 0)", "equivalent_wavevectors": 2, "frequency_cm-1": 72, "speed_km_per_s": 9.2, "lifetime_ps": 39, "percent_of_heat": 2.5}, {"branch": 2, "at": "q = (0, 1/7, 0)", "equivalent_wavevectors": 2, "frequency_cm-1": 31, "speed_km_per_s": 4.2, "lifetime_ps": 190, "percent_of_heat": 2.4}, {"branch": 3, "at": "q = (1/7, 1/7, 1/7)", "equivalent_wavevectors": 8, "frequency_cm-1": 100, "speed_km_per_s": 7.7, "lifetime_ps": 16, "percent_of_heat": 2.2}, {"branch": 3, "at": "q = (0, 1/7, 1/7)", "equivalent_wavevectors": 4, "frequency_cm-1": 86, "speed_km_per_s": 7.9, "lifetime_ps": 23, "percent_of_heat": 1.9}, {"branch": 1, "at": "q = (0, 1/7, 0)", "equivalent_wavevectors": 2, "frequency_cm-1": 20, "speed_km_per_s": 2.8, "lifetime_ps": 350, "percent_of_heat": 1.9}], "heat_capacity_weighted_anharmonic_linewidth_percent_of_frequency": 0.89, "cubic_forces_at_classical_thermal_displacements_percent_of_harmonic": 12, "four_phonon_percent_of_heat_carrying_phonons_scattering": 10, "tunnelling_percent_of_conductivity": 1}, "ground_state": {"method": "r²SCAN+U", "program": "dft", "energy_above_hull_meV_per_atom": 32, "magnetic_order": "antiferromagnetic"}, "notes_on_the_results": {"notes": ["The forces are those of the antiferromagnetic state that was calculated, at 0 K. Its spins then have less symmetry than the crystal, so the fit averages the force constants over their domains, and misses the harmonic forces by 0.9%. Heat that the spins carry is left out, and so is their scattering of phonons. That scattering would lower the lattice's part, above all where the spins are disordered. In our test at 300 K, MnF₂, MnO and MnTe, and NiO and Fe₂O₃ with a U, came out at 0.7 to 1.4 times their measured conductivities, but Cr₂O₃ at 3.4 times.", "The conductivity would be 13% higher without four-phonon scattering, and 1% higher in the relaxation-time approximation.", "Our own correction for the longest sound waves, which phono3py's mesh samples poorly, gives 14% of the conductivity.", "By the fitted force constants, the lowest optical mode at Γ is 134 cm⁻¹, with 100% of its kinetic energy on O (45% on O3 and 32% on O2); and the lowest mode of the waves that double the cell, at q = (0, 0, 1/2), is 94 cm⁻¹, moving the atoms mostly along b, with 51% of its kinetic energy on Ga, 39% on Te and 10% on O. A mode can be low because its atoms are heavy, so these shares needn't show which atom is held most loosely.", "A separate calculation of its harmonic spectrum, by frozen waves, found no imaginary mode at its own wavevectors."]}, "run_times": {"this_property": ["Drawing of randomly displaced supercells: 2 s on 4 vCPUs (AMD EPYC).", "r²SCAN+U single point, 62 runs (spin-polarised): from 20 s (72 atoms, 2×2×2 k-mesh) to 88 s (120 atoms, 12 k-points) on 16 vCPUs, summing to 48 min.", "PBEsol+U single point (24 atoms, 45 k-points, spin-polarised): 13 s on 4 vCPUs (AMD EPYC).", "PBEsol+U single point (24 atoms, 144 k-points, spin-polarised): 13 s on 16 vCPUs (AMD EPYC).", "PBEsol+U relaxation (24 atoms, 45 k-points, spin-polarised, 7 steps): 14 s on 16 vCPUs (AMD EPYC).", "PBEsol+U single point with band energies, 3 runs (24 atoms, 144 k-points, spin-polarised): from 10 s (bands at 10 k-points) to 25 s (bands at 96 k-points) on 16 vCPUs (AMD EPYC), summing to 46 s.", "PBEsol+U DFPT permittivity and Born charges with their ground state (24 atoms, 120 k-points, further k-points of its own for the field's response, spin-polarised): 87 s on 16 vCPUs (AMD EPYC).", "phono3py and FourPhonon, phonon Boltzmann transport with three-phonon scattering and randomly sampled four-phonon processes, after a fit of force constants to given forces (12 atoms, 686 three-phonon q-points): 3.5 min on 16 vCPUs (AMD EPYC).", "Together these used 14 vCPU-hours."]}}